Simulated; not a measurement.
{"formula": "CaCl2", "space_group": "P4_2/mnm", "property": "refractive index and optical absorption", "method": {"name": "r²SCAN+rVV10 by independent particles, moved to HSE06's gap, without excitons, local fields, phonons or spin–orbit coupling", "program": "dft", "known_error": "In our tests on 54 crystals with direct gaps over 1.2 eV, it missed the refractive index measured below the gap by 3% on average, while Abbe numbers were about a quarter too high, and absorption near the edge was often only half the measured."}, "notes": ["The onsets rest on HSE06's gap, which is too narrow in such halides, and leave out excitons, which lower a real edge and so take back part of that error. In our tests on five, that gap lay from 1.5 eV under the measured edge of absorption to 0.3 above it.", "The remaining notes are on the crystal's structure and ground state.", "A measured crystal that otherwise matches it is reported with a distortion to a lower symmetry, which the calculated one lacks.", "A real form can lie above another if it is made at high pressure or temperature. DFT can also misrank two forms, as r²SCAN puts rutile above anatase, and hcp Co above bcc.", "The gap of a halide in r²SCAN+rVV10 is typically 25 to 35% too narrow, by our tests."], "caution": "The crystal's structure or ground state is in some doubt; see the notes after the results.", "structure": {"cell": {"a": 6.365, "c": 4.147}, "sites": [["Ca", "2a", 0, 0, 0], ["Cl", "4f", 0.3026, 0.3026, 0]], "relaxed_in": "r²SCAN+rVV10", "starting_structure": "a calculated one from the Materials Project"}, "values": {"refractive_index_at_long_wavelengths": 1.65, "electronic_permittivity": 2.71, "refractive_index_at_589_nm": 1.67, "refractive_index_at_589_nm_by_polarisation": {"across c": 1.66, "along c": 1.68}, "birefringence_at_long_wavelengths": 0.024, "birefringence_at_589_nm": 0.025, "abbe_number": 49, "onset_of_direct_absorption_at_1_per_μm_eV": 7.43, "onset_above_band_gap_eV": 0.51, "onset_of_direct_absorption_at_10_per_μm_eV": 7.8, "direct_absorption_at_589_nm_per_μm": 0, "efficiency_of_an_ideal_solar_cell_0.5_μm_thick_by_direct_absorption_percent": 0.0}, "measured": ["Measured on CaCl2 (hydrophilite, Pnnm): refractive index 1.605 (at 589 nm).", "Measured on CaCl2 (phase not stated): refractive index 1.52 (orthorhombic).", "Measured on CaCl2 (Pnnm): refractive index 1.52 (at 589 nm, 298 K)."], "ground_state": {"method": "r²SCAN+rVV10", "program": "dft", "energy_above_hull_meV_per_atom": 13, "magnetic_order": "none"}, "notes_on_the_results": {"notes": ["Every transition is moved up by 1.04 eV, which makes the least direct gap 6.92 eV, as in HSE06. That is also its band gap.", "The transition across r²SCAN+rVV10's least direct gap, at Γ, is forbidden or nearly so: its Kane energy 2|p|²/m is under 0.01 eV. The first transition at that point whose mean Kane energy is 1 eV or more lies 0.49 eV higher.", "Direct absorption that is under 1 per μm, but can still matter in a thick piece, begins at the least direct gap of 6.92 eV.", "Some polarisation reaches 1 per μm at 7.40 eV, and at 7.63 eV all of them do, a spread of 0.23 eV. By axis, it is first reached at 7.40 eV across c and 7.63 eV along c.", "Up to 14 eV, the mean ε₂, smoothed by 0.1 eV, has peaks of 4.4 at 8.9 eV and 4.9 at 10.5 eV.", "The remaining notes are on the crystal's structure and ground state.", "The crystal lies 13 meV per atom above another structure of this formula, one built by analogy in space group Pbca."]}, "run_times": {"this_property": ["HSE06 single point with band energies (6 atoms, 45 k-points, bands at 5 k-points): 10 s on 16 vCPUs (AMD EPYC).", "r²SCAN+rVV10 single point with independent-particle optics, 2 runs (6 atoms, 90 k-points): 11 s (1 k-point for the optics, 30 empty bands) and 73 s (43 empty bands, k·p interpolation between the k-points) on 4 vCPUs (AMD EPYC).", "Together these used 8.3 vCPU-minutes."]}}